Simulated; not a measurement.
{"formula": "NiPd2Te2", "space_group": "Ibam", "property": "dilute substitutional solute", "of": {"solute": "Mn"}, "method": {"name": "r²SCAN supercell, relaxed in a fixed cell and corrected for its strain", "program": "dft", "known_error": "In pure non-magnetic metals, plain r²SCAN missed 22 measured heats of solution by 0.13 eV on average and up to 0.5, 32 changes of volume by 0.6 Å³ and up to 3.8, with transition metals' the worst, and 18 bindings with a vacancy by 0.07 eV and up to 0.2, and all three heats at saturation were 0.3 to 0.7 eV too high; no compound was checked."}, "notes": ["One atom of Mn took the place of one of Pd or Te or Ni in a supercell of 50 atoms that repeats every 10.1 Å, and the atoms were relaxed in the fixed cell. Each of three unlike sites was calculated.", "The values leave out spin–orbit coupling."], "values": {"replaces": "Pd", "heat_of_solution_from_its_element_eV": -0.41, "chemical_potential_of_the_replaced_atom_for_that_heat_from_its_element_eV": -0.42, "heat_of_solution_at_saturation_eV": 0.43, "change_of_volume_Å3_per_solute_atom": 2.0, "solute_moment_μB": 3.9}, "structure": {"cell": {"a": 6.36, "b": 11.462, "c": 5.123}, "sites": [["Ni", "4a", 0, 0, 0.25], ["Pd", "8j", 0.132, 0.3953, 0], ["Te", "8j", 0.2213, 0.1441, 0]], "relaxed_in": "r²SCAN", "starting_structure": "a calculated one from the Materials Project"}, "ground_state": {"method": "r²SCAN", "program": "dft", "energy_above_hull_meV_per_atom": 21, "magnetic_order": "none"}, "notes_on_the_results": {"notes": ["Its heat of solution on Pd is −0.41 eV, counted from antiferromagnetic δ-Mn (space group Im-3m, lower in r²SCAN than its usual form), so dissolving it gives off heat. By these energies the host lies above a mixture of other phases, and so can't grow in equilibrium. The conditions that those would set stand in for its growth, and of them the one that favours the solute most is taken, with a chemical potential, counted from the element at 0 K, of −0.42 eV for Pd, in equilibrium with solid Ni₃Te₂ (structure by analogy), solid Pd₃Te₂ from OQMD and solid Ni₃Te₄ (structure by analogy). The heat would be −0.20 eV on Te and 0.05 eV on Ni, in the growth that favours each. So those differences needn't be site preferences. The Mn prefers the site of Pd to that of Te by 0.25 eV where the host is grown poorest in Pd or Ni, and the site of Pd to that of Te by 0.19 eV where it is poorest in Te. At saturation the heat on Pd is 0.43 eV, with chemical potentials, counted from the elements at 0 K, of −0.81 eV for Mn and −0.39 eV for Pd, in equilibrium with solid Ni₃Te₂ (structure by analogy), solid Pd₃Te₂ from OQMD, solid MnNi₃ from the Materials Project and solid MnTe from our own calculations. That heat depends on how stable solid Ni₃Te₂, solid Pd₃Te₂ and solid MnTe really are, for which only a predicted structure was used. The higher the heat at saturation, the less dissolves. The host lies 21 meV per atom above its competing phases of other formulas, and is taken as level with them for the chemical potentials, which is a convention: setting them by the host and some of those phases could move a heat by many times that much.", "With the Mn on Pd, relaxing moves the nearest atoms: 5 Te by 0.01 Å inwards on average; 2 Ni by under 0.01 Å; 3 Pd by between 0.04 Å inwards and 0.06 Å outwards. The Mn ends 0.13 Å off the site, and as nearest neighbours has 5 Te at 2.69 to 3.00 Å, 2 Ni at 2.83 Å and 3 Pd at 2.83 to 3.16 Å. By the cell's stress and the host's bulk modulus, each atom of Mn would swell the crystal by 2.0 Å³, or 11% of a mean atom's volume. The Mn has a moment of 3.94 μB. A real solute's may fluctuate or be screened, which this calculation can't show, and its size and heat depend on it. The cell has a net moment of 3.09 μB, along the solute's.", "On Te the Mn would change the volume by −7.7 Å³, has a moment of 4.27 μB, and has 2 Ni at 2.59 Å and 5 Pd at 2.71 to 2.87 Å. On Ni it would change the volume by +5.9 Å³, has a moment of 3.47 μB, and has 2 Ni at 2.56 Å, 4 Te at 2.61 Å and 4 Pd at 2.94 Å.", "No site between the atoms was calculated. Each cell was relaxed again after the Mn had been pushed 0.3 Å off its place, so that no symmetry could hold it. That gained no more than 0.02 eV. A lower form may still have been missed. Zero-point motion and the entropy of vibrations are left out."]}, "run_times": {"this_property": ["Choice of a supercell: 3 s on 16 vCPUs (AMD EPYC).", "r²SCAN single point, 9 runs: from 11 s (10 atoms, 750 k-points) to 17 min (50 atoms, 150 k-points, spin-polarised) on 16 vCPUs, summing to 38 min.", "r²SCAN relaxation in a fixed cell, 12 runs (50 atoms, 18 k-points): from 35 s (4 steps) to 5.3 min (spin-polarised, 6 steps) on 16 vCPUs, summing to 24 min.", "Together these used 17 vCPU-hours.", "Its runs, timed or not, include those on the perfect crystal, but not any shared ones behind its elements' energies and its competing phases."]}}